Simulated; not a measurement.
{"formula": "SnPO3F", "space_group": "P2_1/c", "property": "quasiparticle band gap", "method": {"name": "G₀W₀ from r²SCAN, without phonons or spin–orbit coupling, but for the values that name the coupling", "program": "dft", "known_error": "In our tests on 25 oxides such as SnO₂, CaO and LaAlO₃, G₀W₀ from r²SCAN missed 12 measured band gaps by 0.4 eV on average, either way, and lay 0.3 above 13 edges of absorption."}, "notes": ["For the gap with spin–orbit coupling, each band edge is moved as the coupling moves it in r²SCAN.", "Excitons absorb light below this gap: by some tens of meV in a covalent semiconductor, by up to several tenths of an eV in an oxide, and by 1 to 4 eV where molecular ions or separate groups, such as NO₂⁻ or VO₄³⁻, hold them.", "The DFT code gives the quasiparticle levels, and our own scripts extrapolate them in plane waves and k-points and interpolate them onto a denser mesh of k-points.", "Coordinates of k are in the reciprocal axes of the conventional cell."], "structure": {"cell": {"a": 4.623, "b": 12.443, "c": 6.099, "beta": 98.1}, "sites": [["Sn", "4e", 0.0289, 0.1249, 0.2655], ["P", "4e", 0.4029, 0.6483, 0.8419], ["O", "4e", 0.2132, 0.7302, 0.7071], ["O", "4e", 0.2401, 0.5752, 0.9829], ["O", "4e", 0.3138, 0.1948, 0.5387], ["F", "4e", 0.4998, 0.5718, 0.6614]], "relaxed_in": "r²SCAN+rVV10", "starting_structure": "a calculated one from the Materials Project"}, "values": {"band_gap_eV": 5.9, "gap_type": "direct", "valence_top_at": "zone-boundary point k = (0.5, 0, 0)", "conduction_bottom_at": "zone-boundary point k = (0.5, 0, 0)", "least_direct_gap_eV": 5.9, "numerical_error_eV": 0.09, "quasiparticle_weight_at_valence_top": 0.82, "quasiparticle_weight_at_conduction_bottom": 0.85, "gap_between_the_same_states_in_r²SCAN_eV": 3.75, "gap_between_the_same_states_with_bare_exchange_eV": 10.7, "band_gap_with_spin_orbit_eV": 5.88, "least_direct_gap_with_spin_orbit_eV": 5.88}, "ground_state": {"method": "r²SCAN+rVV10", "program": "dft", "energy_above_hull_meV_per_atom": 0, "band_gap_eV": 3.68, "band_gap_with_spin_orbit_eV": 3.66, "magnetic_order": "none"}, "notes_on_the_results": {"notes": ["G₀W₀ starts from r²SCAN without rVV10, whose gap on this structure is 3.75 eV.", "On 18 k-points, with the screening and the empty bands cut off at 100 eV, G₀W₀'s gap is an unconverged 5.54 eV. Extrapolating the mesh, from 8 and 18 points, changes that by +0.01 eV. Extrapolating the basis, by runs with harder PAW files and cutoffs of up to 260 eV on a coarser mesh, and by a remainder that is fitted to higher cutoffs in small cells, changes it by +0.36 eV. An edge lies between the mesh's points, where the correction is interpolated. The numerical error is about ±0.09 eV, mostly from the basis."]}, "run_times": {"this_property": ["G₀W₀@r²SCAN quasiparticle energies with their ground state, 3 runs (24 atoms): from 38 s (4 k-points, 877 bands, 100 eV screening cutoff) to 80 s (4 k-points, 953 bands, 105 eV screening cutoff) on 4 vCPUs (Intel Xeon), summing to 3.2 min.", "G₀W₀@r²SCAN quasiparticle energies with their ground state, 2 runs (24 atoms): 28 s (18 k-points, 877 bands, 100 eV screening cutoff) and 31 s (4 k-points, 1,776 bands, 165 eV screening cutoff) on 16 vCPUs (Intel Xeon).", "G₀W₀@r²SCAN quasiparticle energies with their ground state (24 atoms, 4 k-points, 3,410 bands, 260 eV screening cutoff): 60 s on 60 vCPUs (Intel Xeon).", "r²SCAN+rVV10 single point with band energies (24 atoms, 24 k-points, bands at 11 k-points): 6 s on 16 vCPUs (Intel Xeon).", "r²SCAN single point (24 atoms, 24 k-points): 14 s on 4 vCPUs (AMD EPYC).", "r²SCAN single point (24 atoms, 112 k-points): 11 s on 16 vCPUs (AMD EPYC).", "r²SCAN single point with band energies, 2 runs (24 atoms, 24 k-points): 7 s (bands at 24 k-points) and 13 s (bands at 92 k-points) on 16 vCPUs (AMD EPYC).", "r²SCAN+SOC single point with band energies (24 atoms, 24 k-points, with a search for the band edges over many further k-points): 24 s on 16 vCPUs (Intel Xeon).", "Together these used 1.8 vCPU-hours."]}}